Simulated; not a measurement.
{"formula": "Y2Au4AlSi3", "space_group": "P-4m2", "property": "orbital make-up of the electronic states", "method": {"name": "r²SCAN, with Löwdin's projections of the states", "program": "our DFT code", "known_error": "In our tests on 61 crystals, our DFT code and VASP agreed within 0.05 eV on a centre and 1 point on a share nine times in ten, but another choice of orbitals often changes a share by 10 to 60% of itself, and typically moves a centre by 0.1 eV, or by 0.3 for an early metal's d and 0.7 for a metal's p."}, "notes": ["Our DFT code projects the states on free atoms' orbitals, made orthogonal by Löwdin's method, and our own script averages over energy, so counts and shares are approximate.", "A shell's centre is the mean energy of the middle 80% of its filled states, over all its element's atoms, and its marks are the means around their 10% and 90% points. Its count includes its share of the bonds, so a formally empty shell has one too.", "Energies are from the Fermi level, and states are counted down to −12 eV, or −17 for Y 4d, Al 3p and Si 3p. A shell may have gaps between its marks, so its centre is a mean and needn't be a level. Weight in a distant band can pull a mark far out, and the centre too.", "Densities of states are of both spins, and are converged to about 5%, except beside narrow peaks and in dips. Those at the Fermi level are averaged over about 0.1 eV, so beside a steep edge they take in its tail.", "The rest of the states lies in shells that aren't named, such as most elements' outer s, or in no orbital, as between the atoms. Most metals' empty p shells aren't projected on, so their neighbours' counts and shares take in part of that weight.", "The d shell of Y is wide enough to take in part of the neighbours' states, so its weight in the filled states and at the Fermi level can be too high.", "These states are calculated without spin–orbit coupling, which would split Au 5d."], "values": {"filled_shells": {"Y 4d": {"electrons_per_atom": 2.2, "centre_eV": -2.85, "lower_mark_eV": -8.0, "upper_mark_eV": -0.5}, "Au 5d": {"electrons_per_atom": 9.5, "centre_eV": -6.01, "lower_mark_eV": -7.4, "upper_mark_eV": -3.9}, "Al 3p": {"electrons_per_atom": 2.3, "centre_eV": -4.28, "lower_mark_eV": -9.5, "upper_mark_eV": -0.9}, "Si 3p": {"electrons_per_atom": 3.2, "centre_eV": -4.02, "lower_mark_eV": -7.6, "upper_mark_eV": -0.9}}, "states_at_the_fermi_level_per_eV_per_atom": 0.23, "mean_states_per_eV_per_atom_in_ranges_from_the_fermi_level": {"−1.5 to 0 eV": 0.37, "−0.3 to 0 eV": 0.26, "0 to 0.3 eV": 0.22, "0 to 1.5 eV": 0.25}, "shares_at_the_fermi_level_percent": {"Y 4d": 31, "Si 3p": 30, "Au 5d": 12, "Al 3p": 9, "the rest": 18}, "states_at_the_fermi_level_per_eV_per_atom_of_its_element": {"Y 4d": 0.36, "Au 5d": 0.072, "Al 3p": 0.22, "Si 3p": 0.24}}, "structure": {"cell": {"a": 4.14, "c": 10.84}, "sites": [["Y", "2g", 0, 0.5, 0.2347], ["Au", "1a", 0, 0, 0], ["Au", "1b", 0.5, 0.5, 0], ["Au", "2g", 0, 0.5, 0.6389], ["Al", "1c", 0.5, 0.5, 0.5], ["Si", "1d", 0, 0, 0.5], ["Si", "2g", 0, 0.5, 0.8618]], "relaxed_in": "r²SCAN", "starting_structure": "a calculated one from the Alexandria database"}, "ground_state": {"method": "r²SCAN", "program": "our DFT code", "energy_above_hull_meV_per_atom": 12, "magnetic_order": "none"}, "notes_on_the_results": {"notes": ["Within 1.5 eV of the Fermi level the density of states, per eV and atom and averaged over about 0.1 eV, is highest (0.53) at −1.45 eV. Within 1.5 eV of the Fermi level it is lowest (0.19) at +1.25 eV."]}, "run_times": {"this_property": ["Our DFT code, r²SCAN single point with density of states (10 atoms, 324 k-points, 1,536-point k-mesh for the density of states): 24 s on 16 vCPUs (AMD EPYC)."]}}